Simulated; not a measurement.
{"formula": "CaFeTa2N4", "space_group": "Cmcm", "property": "band gap", "method": {"name": "HSE06, without phonons or spin–orbit coupling", "program": "dft", "known_error": "In our tests HSE06 left no gap in two magnets that are measured to have one of about 1 eV or more."}, "notes": ["The calculation keeps the crystal's symmetry, so it could miss a gap that needs orbitals or charges to order, or atoms to pair.", "The remaining notes are on the crystal's structure and ground state.", "r²SCAN can give a metal moments that are too large, or that the real one lacks, and can choose the wrong order.", "r²SCAN puts the magnetic metals Cr, Fe and Co too low in energy beside many of their compounds, so this crystal's energy above the hull may be too high."], "caution": "The crystal's structure or ground state is in some doubt; see the notes after the results.", "values": {"band_gap_eV": 0.0}, "structure": {"cell": {"a": 3.097, "b": 10.681, "c": 10.786}, "sites": [["Ca", "4c", 0, 0.1093, 0.25], ["Fe", "4c", 0, 0.8426, 0.25], ["Ta", "8f", 0, 0.3694, 0.0534], ["N", "4a", 0, 0, 0], ["N", "4c", 0, 0.4447, 0.25], ["N", "8f", 0, 0.2705, 0.6088]], "relaxed_in": "r²SCAN", "starting_structure": "a calculated one from the Alexandria database"}, "ground_state": {"method": "r²SCAN", "program": "dft", "energy_above_hull_meV_per_atom": 123, "band_gap_eV": 0.0, "band_gap_with_spin_orbit_eV": 0.0, "magnetic_order": "antiferromagnetic"}, "notes_on_the_results": {"notes": ["The valence and conduction bands overlap, by at least 0.24 eV.", "The remaining notes are on the crystal's structure and ground state.", "In its magnetic order, a distortion shifts atoms by up to 0.01 Å, which is averaged out in the structure that is given.", "The ground state's bands, in r²SCAN, touch or overlap only slightly, and that functional can close a real gap."]}, "run_times": {"this_property": ["HSE06 single point with band energies, 2 runs (32 atoms, 48 k-points, bands at 6 k-points, spin-polarised): 85 s to 2.6 min each on 32 vCPUs.", "PBEsol+U single point, 4 runs (32 atoms, 8 k-points, spin-polarised): 21 to 30 s each on 4 vCPUs (Intel Xeon), summing to 97 s.", "PBEsol+U search for the lowest filling of the orbitals (32 atoms, 8 k-points, spin-polarised, light settings): 9.8 min on 4 vCPUs (Intel Xeon).", "Together these used 2.9 vCPU-hours."]}}